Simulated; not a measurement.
{"formula": "K3NaP2O6F2", "space_group": "P-3m1", "property": "surface energy and band edges", "of": {"face": "(0 0 0 1)", "termination": "half a plane of Na, with K at 1.24 Å beneath it as cut"}, "method": {"name": "r²SCAN on a slab", "program": "dft"}, "notes": ["The cut leaves half of one plane on each side, and a face that ends in a whole plane can have very different values.", "The cut breaks 21.1 K–O (3.12 Å), 10.5 Na–O (2.39 Å) and 7.0 K–P (3.11 Å) bonds per nm², for the two new faces together.", "The slab is bare and stoichiometric. A learned potential (PET-OMat) chose its cut and starting positions, from which r²SCAN relaxed it, with its middle held.", "The remaining notes are on the crystal's structure and ground state.", "The gap in r²SCAN is typically 20 to 30% too narrow, by our tests."], "caution": "Some of these results are doubtful; see the notes after them.", "values": {"surface_energy_J_per_m2": null, "ionisation_energy_eV": null, "electron_affinity_eV": null}, "structure": {"cell": {"a": 5.73, "c": 7.349}, "sites": [["K", "1a", 0, 0, 0], ["K", "2d", "1/3", "2/3", 0.3317], ["Na", "1b", 0, 0, 0.5], ["P", "2d", "1/3", "2/3", 0.7554], ["O", "6i", 0.1857, 0.8143, 0.7063], ["F", "2d", "1/3", "2/3", 0.9772]], "relaxed_in": "r²SCAN", "starting_structure": "a measured one from the Crystallography Open Database", "slab": {"atoms": 56, "thickness_A": 14.7, "surface_cell": {"a": 5.73, "b": 9.93, "gamma": 90.0}}}, "ground_state": {"method": "r²SCAN", "program": "dft", "energy_above_hull_meV_per_atom": 0, "magnetic_order": "none"}, "notes_on_the_results": {"notes": ["More than 3.5 Å below the face, neighbouring atoms move 0.5 Å against each other as the slab relaxes, so it may no longer be a piece of this crystal. So its figures are unreliable, and none is given as a value."], "on_the_method": {"known_error": "None applies, since it gives no value."}}, "run_times": {"this_property": ["The learned potential PET-OMat, first guess at the structure, which DFT may not use (14 atoms): 13 s on 4 vCPUs (AMD EPYC).", "The learned potential PET-OMat, screening and relaxations of candidate slabs, 3 runs (at most 128 atoms): from 2.5 min (1 face) to 7.8 min (12 faces) on 16 vCPUs (AMD EPYC), summing to 14 min.", "r²SCAN relaxation in a fixed cell, 6 runs (cell with vacuum): from 1.7 min (56 atoms, 6 k-points, 8 steps) to 22 min (140 atoms, 6 k-points, 7 steps) on 16 vCPUs (AMD EPYC), summing to 55 min.", "r²SCAN single point, 9 runs: from 8 s (28 atoms, 48 k-points) to 4.8 min (140 atoms, 6 k-points, cell with vacuum) on 16 vCPUs, summing to 11 min.", "r²SCAN single point, 2 runs (28 atoms): 20 s (30 k-points) and 20 s (36 k-points) on 4 vCPUs (AMD EPYC).", "r²SCAN single point with band energies, 2 runs (cell with vacuum): 90 s (84 atoms, 12 k-points, bands at 18 k-points) and 33 min (140 atoms, 6 k-points, bands at 17 k-points) on 16 vCPUs (AMD EPYC).", "r²SCAN single point with band energies (14 atoms, 36 k-points, bands at 1 k-point): 5 s on 4 vCPUs (AMD EPYC).", "HSE06 single point with band energies (14 atoms, 36 k-points, bands at 1 k-point): 25 s on 16 vCPUs (AMD EPYC).", "HSE06 single point, 2 runs (cell with vacuum): 15 min (56 atoms, 6 k-points) and 46 min (84 atoms, 4 k-points) on 16 vCPUs (AMD EPYC).", "Together these used 47 vCPU-hours.", "These runs were for 4 cuts of its faces together."]}}